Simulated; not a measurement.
{"material": "amorphous SiO₂/largely crystalline HfO₂ with an oxide layer of 50% Be and 50% V", "family": "dipole layers between amorphous silica and largely crystalline hafnia", "design": {"dopant": "V", "codopant": "Be", "share": 50}, "added_cations_1e14_per_cm2": {"Be": 3.63, "V": 3.63}, "method": "Learned potentials made this structure. NEP89 quenched the two films, and PET-MAD relaxed them, and then, with every mass set to 25 u, melted the middle of the stack at 5000 K, held it at 3200 K for 4.5 ps, cooled it to 1400 K in 9 ps and then to 100 K, and relaxed it. r²SCAN at 500 eV (PAW, Γ point, dipole correction) then relaxed it for up to 12 steps, towards 0.12 eV/Å. Atoms tagged 0 stayed where the potentials put them, and those tagged 2 moved as one body. The undoped stacks' and crystalline oxides' values were calculated beforehand in the DFT code, with the same PAW files. A threshold shift is the vacuum step of a blank, which is the same stack with a layer of HfO₂, less this stack's.", "check_against_measurements": "This method missed its check: for six elements, differences between mean shifts were 0.32 V off, where 0.25 was allowed and predicting no change gives 0.44. That supports a large change's direction, and not its size. The other quantities are unchecked. No measured shift was compared for Be. No measured shift was compared for V.", "limits": "There is no silicon channel, gate metal or fixed charge, and the layer was put at the interface by hand. The potentials have no explicit long-range electrostatics. PET-MAD's energies favour large dipoles more than r²SCAN's do, so it probably exaggerates differences between layers. The slab's free faces can set its gap. The melt's height is fixed by an assumed volume for each oxide, which the added thickness mostly repeats.", "note": "This is one small glass. Its step scatters from glass to glass by 0.6 to 1.2 V, depending on the layer, so only the mean of many is a prediction. A state's shares are as the DFT code divides it among the atoms, and another division would give other shares.", "zero_of_the_shifts": "The blank only adds HfO₂ to HfO₂, which should shift nothing, yet its vacuum step lies 0.26 ± 0.05 V from that of the stack with no layer, for an unknown cause. So the zero of these shifts is unsure by about that much, and those from the blank were mostly more negative than the measured ones.", "threshold_shift_of_all_cells_V": {"mean": 0.004, "standard_error": 0.084, "cells": 123, "mean_from_the_stack_with_no_layer": 0.261}, "r2SCAN": {"vacuum_step_hafnia_less_silica_eV": -1.161, "slab_gap_eV": 2.128, "highest_filled_state_shares": {"O": 0.95, "Si": 0.0, "Hf": 0.05, "Be": 0.0, "V": 0.0}, "lowest_empty_state_shares": {"O": 0.24, "Si": 0.01, "Hf": 0.0, "Be": 0.02, "V": 0.73}, "threshold_shift_V": -0.513, "largest_force_left_eV_per_angstrom": 0.096, "dopants": {"Be": {"effective_coordination_number": 3.07, "oxygen_bond_angstrom": 1.565, "share_of_its_oxygens_on_Si": 0.5, "share_of_its_oxygens_on_Hf": 0.33}, "V": {"effective_coordination_number": 3.68, "oxygen_bond_angstrom": 1.698, "share_of_its_oxygens_on_Si": 0.33, "share_of_its_oxygens_on_Hf": 0.33}}, "Si_O_Si_bridges": 42, "oxygens_on_one_Si": 12, "O_O_bonds": 0}, "structure_from_the_learned_potentials": {"cell_angstrom": [10.5, 10.5, 29.0], "elements": "O O O Si O O O Si Si Si O O O O Si O O O O O O O O O O Si Si O O O Si Si O Si O O Si O O O Si Si Si O Si O O Si O O O O O O O O Si O Si O O Si Si O Si O Si Si O Si O O O Hf O O Hf O O Hf O O O Hf O O Hf Hf Hf O O Hf Hf O O O Hf Hf O O O O O O O Hf O Hf Hf Hf O O O O O O O Hf O O Hf O O Hf O Hf O O O Hf Hf O Hf O O O O O O O O Hf Hf O O O Be Be O V O O O Be O O O O O V O O O Be V V", "tags": "1001110110101101100000101001101011100010000010100111001000101100001101112212211111121222211122112122221221111212122211112211211111112121122221211111111111111111111111", "positions_angstrom": [[5.877, 9.374, 12.389], [8.244, 7.063, 5.236], [1.873, 1.411, 7.055], [2.605, 2.888, 12.438], [3.95, 7.813, 14.788], [2.462, 6.194, 10.188], [1.326, 9.439, 7.324], [6.671, 6.056, 10.869], [10.26, 2.697, 9.667], [7.905, 9.722, 8.531], [5.747, 9.349, 15.445], [9.821, 8.393, 6.514], [7.078, 4.79, 11.807], [1.032, 3.051, 12.816], [4.308, 3.884, 6.444], [3.172, 2.658, 13.964], [5.602, 3.162, 10.402], [9.495, 9.501, 8.861], [7.973, 9.884, 5.32], [5.726, 4.216, 5.721], [7.394, 2.097, 5.588], [3.8, 10.243, 7.549], [9.564, 3.593, 14.552], [7.485, 3.846, 7.637], [7.306, 5.789, 9.387], [7.238, 3.66, 6.024], [0.405, 1.994, 6.804], [1.409, 2.528, 9.875], [7.32, 7.521, 11.239], [1.698, 5.361, 7.791], [8.228, 3.375, 15.408], [2.68, 9.256, 8.172], [2.997, 1.567, 11.555], [3.182, 6.458, 14.29], [7.601, 2.133, 11.894], [7.784, 0.582, 7.65], [1.443, 4.853, 6.26], [3.001, 4.612, 5.75], [5.612, 2.954, 13.132], [8.394, 4.509, 5.246], [8.338, 4.94, 8.495], [3.43, 1.327, 7.444], [1.965, 6.646, 8.73], [0.536, 7.417, 8.787], [7.139, 9.135, 11.372], [4.382, 4.26, 8.048], [9.428, 4.125, 9.538], [0.031, 8.687, 7.917], [7.431, 8.528, 7.492], [1.842, 6.213, 15.139], [3.215, 4.204, 11.724], [3.074, 6.599, 12.691], [0.649, 3.451, 6.167], [0.347, 5.81, 5.457], [6.96, 9.706, 9.839], [4.195, 2.248, 6.357], [9.213, 5.822, 5.772], [9.158, 5.789, 7.399], [6.428, 3.257, 11.77], [9.852, 1.128, 5.924], [7.413, 0.666, 17.402], [0.116, 2.434, 14.043], [8.248, 0.815, 6.096], [3.086, 7.684, 8.111], [8.273, 8.459, 6.077], [10.147, 2.132, 8.2], [3.496, 5.765, 11.349], [2.559, 1.351, 10.014], [3.798, 1.894, 8.917], [8.836, 1.119, 11.972], [2.364, 10.262, 9.581], [5.017, 6.125, 10.905], [9.203, 1.067, 21.488], [5.279, 9.903, 22.189], [8.789, 7.022, 15.25], [4.005, 2.761, 23.387], [5.478, 6.224, 21.877], [1.629, 7.653, 17.842], [9.554, 7.993, 21.061], [3.778, 4.223, 19.345], [3.932, 10.428, 13.875], [3.272, 5.73, 17.999], [10.493, 10.08, 19.517], [2.899, 7.786, 23.133], [0.281, 4.376, 17.599], [1.111, 4.437, 21.694], [5.372, 2.69, 21.846], [7.832, 1.024, 23.025], [0.441, 6.433, 21.676], [9.59, 8.396, 17.636], [7.882, 9.688, 19.547], [8.565, 7.416, 19.315], [2.658, 4.44, 22.996], [3.46, 9.741, 23.582], [9.047, 3.892, 21.188], [7.252, 7.018, 20.816], [0.04, 2.635, 21.954], [6.238, 2.456, 17.942], [6.078, 8.172, 22.678], [6.927, 6.011, 23.374], [3.865, 4.344, 21.351], [6.393, 4.409, 21.47], [2.026, 6.425, 20.321], [8.793, 9.545, 22.987], [1.204, 8.381, 22.224], [5.89, 6.226, 18.038], [7.24, 4.549, 14.839], [1.011, 9.605, 17.828], [8.908, 0.882, 18.968], [8.054, 7.645, 22.548], [7.504, 1.915, 14.991], [9.201, 2.694, 23.506], [7.092, 7.874, 17.971], [1.528, 2.77, 23.559], [1.629, 6.195, 23.438], [1.183, 0.778, 22.018], [5.061, 9.727, 19.975], [1.027, 2.321, 17.42], [9.747, 1.264, 13.31], [2.518, 2.706, 19.034], [10.29, 9.874, 21.425], [3.932, 7.814, 21.475], [2.258, 0.684, 17.574], [3.24, 7.609, 19.403], [6.216, 0.081, 23.764], [1.571, 5.818, 17.063], [0.513, 9.03, 15.671], [10.345, 2.435, 19.317], [4.892, 6.209, 19.788], [9.167, 4.166, 19.082], [3.561, 0.799, 19.278], [8.375, 10.047, 11.938], [7.965, 4.337, 22.872], [7.696, 2.522, 19.293], [6.496, 0.962, 21.46], [5.337, 4.258, 17.887], [2.501, 9.52, 19.402], [6.726, 2.776, 23.355], [9.357, 6.07, 22.884], [3.882, 0.964, 21.511], [4.084, 6.052, 23.396], [6.186, 9.62, 18.368], [2.758, 1.16, 23.157], [5.005, 2.55, 19.701], [4.643, 8.118, 17.678], [8.444, 9.818, 15.403], [4.952, 8.025, 16.101], [6.08, 2.409, 14.43], [5.91, 6.655, 16.024], [9.442, 8.571, 15.912], [5.223, 2.654, 15.758], [9.942, 5.939, 19.726], [9.71, 1.576, 10.686], [4.777, 3.315, 9.167], [7.719, 5.565, 18.555], [10.145, 0.76, 17.36], [4.135, 5.146, 14.641], [6.543, 6.948, 13.589], [8.191, 3.362, 17.012], [3.822, 3.546, 15.255], [0.848, 2.034, 15.397], [2.646, 3.681, 16.45], [4.98, 0.794, 17.881], [7.811, 0.618, 15.888], [7.189, 6.306, 14.88], [4.948, 9.238, 13.929]]}, "structure_after_r2SCAN": {"cell_angstrom": [10.5, 10.5, 29.0], "elements": "O O O Si O O O Si Si Si O O O O Si O O O O O O O O O O Si Si O O O Si Si O Si O O Si O O O Si Si Si O Si O O Si O O O O O O O O Si O Si O O Si Si O Si O Si Si O Si O O O Hf O O Hf O O Hf O O O Hf O O Hf Hf Hf O O Hf Hf O O O Hf Hf O O O O O O O Hf O Hf Hf Hf O O O O O O O Hf O O Hf O O Hf O Hf O O O Hf Hf O Hf O O O O O O O O Hf Hf O O O Be Be O V O O O Be O O O O O V O O O Be V V", "tags": "1001110110101101100000101001101011100010000010100111001000101100001101112212211111121222211122112122221221111212122211112211211111112121122221211111111111111111111111", "positions_angstrom": [[5.852, 9.517, 12.319], [8.244, 7.063, 5.236], [1.873, 1.411, 7.055], [2.653, 2.997, 12.384], [3.984, 8.038, 14.697], [2.456, 6.222, 10.184], [1.326, 9.439, 7.324], [6.698, 6.154, 10.82], [10.272, 2.717, 9.655], [7.905, 9.722, 8.531], [5.792, 9.57, 15.377], [9.821, 8.393, 6.514], [7.1, 4.888, 11.754], [1.072, 3.193, 12.692], [4.308, 3.884, 6.444], [3.198, 2.821, 13.921], [5.653, 3.21, 10.353], [9.495, 9.501, 8.861], [7.973, 9.884, 5.32], [5.726, 4.216, 5.721], [7.394, 2.097, 5.588], [3.8, 10.243, 7.549], [9.588, 3.846, 14.336], [7.485, 3.846, 7.637], [7.333, 5.851, 9.351], [7.238, 3.66, 6.024], [0.405, 1.994, 6.804], [1.422, 2.553, 9.85], [7.343, 7.622, 11.184], [1.698, 5.361, 7.791], [8.307, 3.659, 15.285], [2.68, 9.256, 8.172], [3.028, 1.648, 11.536], [3.228, 6.666, 14.211], [7.632, 2.226, 11.866], [7.784, 0.582, 7.65], [1.443, 4.853, 6.26], [3.001, 4.612, 5.75], [5.636, 3.094, 13.079], [8.394, 4.509, 5.246], [8.338, 4.94, 8.495], [3.43, 1.327, 7.444], [1.965, 6.646, 8.73], [0.536, 7.417, 8.787], [7.146, 9.232, 11.363], [4.382, 4.26, 8.048], [9.428, 4.137, 9.531], [0.031, 8.687, 7.917], [7.431, 8.528, 7.492], [1.883, 6.459, 15.054], [3.302, 4.3, 11.688], [3.13, 6.756, 12.61], [0.649, 3.451, 6.167], [0.347, 5.81, 5.457], [6.969, 9.786, 9.833], [4.195, 2.248, 6.357], [9.213, 5.822, 5.772], [9.158, 5.789, 7.399], [6.464, 3.352, 11.72], [9.852, 1.128, 5.924], [7.455, 0.969, 17.294], [0.139, 2.65, 13.933], [8.248, 0.815, 6.096], [3.086, 7.684, 8.111], [8.273, 8.459, 6.077], [10.147, 2.132, 8.2], [3.544, 5.861, 11.312], [2.563, 1.372, 10.01], [3.798, 1.894, 8.917], [8.855, 1.202, 11.968], [2.366, 10.279, 9.586], [5.048, 6.231, 10.83], [9.258, 1.364, 21.352], [5.334, 10.201, 22.053], [8.806, 7.306, 15.112], [4.06, 3.058, 23.251], [5.533, 6.522, 21.74], [1.687, 7.982, 17.73], [9.601, 8.293, 20.926], [3.811, 4.514, 19.219], [3.976, 10.69, 13.841], [3.279, 5.99, 17.867], [10.528, 10.362, 19.38], [2.954, 8.084, 22.997], [0.345, 4.66, 17.493], [1.166, 4.734, 21.558], [5.427, 2.988, 21.71], [7.887, 1.322, 22.889], [0.496, 6.731, 21.54], [9.635, 8.674, 17.49], [7.919, 9.981, 19.416], [8.624, 7.709, 19.186], [2.713, 4.737, 22.86], [3.514, 10.039, 23.446], [9.103, 4.189, 21.054], [7.301, 7.306, 20.674], [0.095, 2.932, 21.817], [6.266, 2.741, 17.835], [6.133, 8.47, 22.542], [6.982, 6.309, 23.238], [3.92, 4.642, 21.215], [6.448, 4.707, 21.333], [2.083, 6.732, 20.188], [8.848, 9.843, 22.851], [1.259, 8.679, 22.088], [5.962, 6.493, 17.94], [7.28, 4.808, 14.738], [1.057, 9.913, 17.7], [8.941, 1.182, 18.859], [8.108, 7.943, 22.412], [7.585, 2.187, 14.909], [9.256, 2.991, 23.37], [7.138, 8.156, 17.852], [1.582, 3.067, 23.423], [1.684, 6.493, 23.301], [1.238, 1.076, 21.882], [5.104, 9.998, 19.835], [1.061, 2.613, 17.333], [9.782, 1.419, 13.284], [2.551, 2.992, 18.952], [10.345, 10.172, 21.289], [3.987, 8.111, 21.339], [2.298, 0.99, 17.46], [3.303, 7.926, 19.286], [6.271, 0.378, 23.628], [1.578, 6.156, 16.99], [0.566, 9.302, 15.531], [10.392, 2.718, 19.198], [4.929, 6.49, 19.654], [9.225, 4.464, 18.952], [3.602, 1.091, 19.162], [8.378, 10.132, 11.959], [8.02, 4.635, 22.736], [7.741, 2.832, 19.162], [6.551, 1.26, 21.324], [5.385, 4.548, 17.754], [2.54, 9.83, 19.287], [6.781, 3.074, 23.219], [9.412, 6.368, 22.748], [3.937, 1.262, 21.375], [4.138, 6.35, 23.259], [6.233, 9.902, 18.229], [2.813, 1.458, 23.021], [5.046, 2.847, 19.57], [4.674, 8.373, 17.562], [8.482, 10.097, 15.298], [4.994, 8.25, 16.011], [6.147, 2.62, 14.383], [5.961, 6.905, 15.923], [9.493, 8.844, 15.769], [5.301, 2.885, 15.694], [10.01, 6.239, 19.581], [9.73, 1.597, 10.67], [4.776, 3.319, 9.158], [7.791, 5.854, 18.422], [10.169, 1.049, 17.234], [4.171, 5.352, 14.561], [6.526, 7.146, 13.47], [8.32, 3.658, 16.884], [3.88, 3.746, 15.17], [0.868, 2.343, 15.307], [2.745, 3.875, 16.376], [5.018, 1.076, 17.765], [7.936, 0.919, 15.818], [7.219, 6.56, 14.765], [4.966, 9.474, 13.882]]}, "run_times": ["melt and quench of 2 cells with the learned potential PET-MAD, 64 runs (166 atoms): 1,975 to 5,824 s each on 4 vCPUs (AMD EPYC, Intel Xeon).", "r²SCAN relaxation, 127 runs (166 atoms): 112 to 1,187 s each on 16 vCPUs (AMD EPYC, Intel Xeon).", "HSE06 single point, 4 runs (166 atoms): 580 to 856 s each on 16 vCPUs (AMD EPYC, Intel Xeon)."]}